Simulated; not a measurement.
{"formula": "Ba2AuNpS5", "space_group": "Cmc2_1", "property": "relaxed structure and formation energy", "method": {"name": "r²SCAN+rVV10", "program": "dft", "known_error": "On compounds of Pa to Cm in our tests, with or without rVV10, it missed over 50 measured formation enthalpies by 0.07 to 0.08 eV per atom and 147 volumes by 2.2% on average."}, "notes": ["A learned potential took the relaxation's first steps, and DFT finished it. No distortion of lower symmetry was looked for, except any that an order of spins or orbitals brings, so the crystal may be unstable against one.", "The values with spin–orbit coupling rest on a further run, with no atom moved and the spins started along c. All the others leave it out. With Pa to Cm we haven't tested the coupling's effect on the formation energy against measurement, and it can differ much between functionals and between programs.", "The hull is built from a list of measured and predicted phases of these elements, in the same method. Most of those were relaxed by a learned potential and then loosely by DFT, which in a few left the potential's cell as it was.", "In our tests the cohesive energies of 22 transition metals missed by 0.4 eV per atom on average, and a compound carries its elements' errors in proportion.", "In our tests the cohesive energies of Th to Cm missed by up to 1 eV per atom.", "The states at the Fermi level are averaged over about 0.1 eV.", "A label such as Ba1 counts that element's sites, in the structure's order.", "The formation energy is relative to bcc Ba, fcc Au, α-Np and orthorhombic S₈.", "Our list of phases has no other structure of this formula, so none was compared.", "A partly filled 5f shell has several states in r²SCAN, and a calculation can end in one that is up to 0.1 eV per atom above the lowest, with another gap and another ranking of the magnetic orders.", "The moments on neptunium are the spins alone, without the orbital moment, which opposes the spin and is usually as large or larger. The real moments on neptunium, and their order, may be quite different, or they may vanish.", "Neptunium has no stable isotope, so this crystal is radioactive.", "r²SCAN+rVV10 can give a metal moments that are too large, or that the real one lacks, and can choose the wrong order."], "values": {"formation_energy_eV_per_atom": -1.71, "energy_above_hull_meV_per_atom": 68, "cohesive_energy_eV_per_atom": 4.88, "band_gap_eV": 0.0, "states_at_fermi_level_per_eV_per_atom": 0.18, "unenhanced_sommerfeld_coefficient_mJ_per_K2_per_mol_of_atoms": 0.43, "density_g_per_cm3": 6.21, "volume_Å3_per_atom": 25.81, "magnetic_order": "ferrimagnetic", "kind_of_order_is_decided_in_this_method": true, "net_moment_μB_per_formula_unit": 0.26, "formation_energy_with_spin_orbit_eV_per_atom": -1.71, "band_gap_with_spin_orbit_eV": 0.0, "states_at_fermi_level_with_spin_orbit_per_eV_per_atom": 0.41, "dimensions_of_bonding": 3, "is_polar": true, "nearest_neighbours_Å": {"Au–S": 2.38, "Np–S": 2.6, "Ba–S": 3.07}, "neighbours": {"Ba1": "8 S at 3.10 to 3.56 Å", "Ba2": "8 S (7 at 3.07 to 3.29 and 1 at 3.80 Å) [1 more S at 4.17 Å]", "Au": "4 S (1 at 2.38, 2 at 2.43 and 1 at 2.88 Å) [AuS₄, with angles of 93, 97, 114 and 121°]", "Np": "6 S at 2.60 to 2.73 Å [NpS₆ octahedron, angles 83 to 98°]", "S1": "2 Au at 2.43 Å, 1 Np at 2.66 Å and 2 Ba at 3.56 and 3.80 Å", "S2": "2 Np at 2.71 Å (98° apart) and 3 Ba (1 at 3.24 and 2 at 3.29 Å)", "S3": "2 Np at 2.73 Å, 1 Au at 2.88 Å and 3 Ba (1 at 3.26 and 2 at 3.38 Å)", "S4": "1 Np at 2.60 Å and 4 Ba (2 at 3.17 and 2 at 3.18 Å)", "S5": "1 Au at 2.38 Å and 4 Ba (2 at 3.07 and 2 at 3.10 Å)"}, "shortest_distances_of_other_pairs_Å": {"Au–Np": 3.54, "Ba–Au": 3.92}, "lowest_mixture_of_other_formulas": [{"formula": "BaNpS3", "space_group": "Pnma", "share_of_atoms": 0.509, "formation_energy_eV_per_atom": -2.157, "structure_is_by_analogy": true}, {"formula": "BaAu2S2", "space_group": "I4_1/amd", "share_of_atoms": 0.278, "formation_energy_eV_per_atom": -1.066}, {"formula": "BaS3", "space_group": "P-42_1m", "share_of_atoms": 0.111, "formation_energy_eV_per_atom": -1.321, "structure_is_from": "the Materials Project"}, {"formula": "Ba4NpS6", "space_group": "R-3c", "share_of_atoms": 0.102, "formation_energy_eV_per_atom": -2.325, "structure_is_by_analogy": true}], "energy_above_that_mixture_meV_per_atom": 68}, "structure": {"cell": {"a": 4.079, "b": 17.923, "c": 12.71}, "sites": [["Ba", "4a", 0, 0.1179, 0], ["Ba", "4a", 0, 0.1233, 0.369], ["Au", "4a", 0, 0.4552, 0.2532], ["Np", "4a", 0, 0.1971, 0.6781], ["S", "4a", 0, 0.0499, 0.6499], ["S", "4a", 0, 0.297, 0.0379], ["S", "4a", 0, 0.3018, 0.3212], ["S", "4a", 0, 0.3421, 0.6829], ["S", "4a", 0, 0.4979, 0.9281]], "relaxed_in": "r²SCAN+rVV10", "before_relaxation": {"source": "a calculated one from the Alexandria database", "space_group": "Cmc2_1", "cell": {"a": 4.136, "b": 18.248, "c": 12.794}, "sites": [["Ba", "4a", 0, 0.1151, 0], ["Ba", "4a", 0, 0.1206, 0.3741], ["Au", "4a", 0, 0.4409, 0.2596], ["Np", "4a", 0, 0.2022, 0.6773], ["S", "4a", 0, 0.0632, 0.6502], ["S", "4a", 0, 0.2922, 0.0412], ["S", "4a", 0, 0.2978, 0.3154], ["S", "4a", 0, 0.3441, 0.6847], ["S", "4a", 0, 0.4988, 0.9282]]}}, "notes_on_the_results": {"notes": ["Through its 8 S, Ba1 shares faces with 3 Ba, edges with 3 Ba, 2 Au and 3 Np, and corners with 4 Ba, 2 Au and 3 Np. Through its 8 S, Ba2 shares faces with 3 Ba and 1 Np, edges with 3 Ba and 2 Np, and corners with 4 Ba, 5 Au and 2 Np. Through its 4 S, Au shares edges with 2 Ba and 2 Np, and corners with 7 Ba and 2 Au (Au–S–Au 114°). Through its 6 S, Np shares a face with 1 Ba, edges with 5 Ba, 2 Au and 2 Np, and corners with 5 Ba.", "A distortion to a lower symmetry strains the crystal by up to 0.3% and shifts atoms by up to 0.09 Å, which is averaged out in the structure that is given. Before that averaging, half of Np has 6 S at 2.57 to 2.72 Å and half has 6 S (1 at 2.63, 3 at 2.73 and 2 at 2.75 Å).", "Its electrons could fill whole bands, but these overlap the next by at least 0.71 eV. r²SCAN puts the filled 5f levels of neptunium too high and the empty ones too low, which can close a gap, and then makes its magnetic order unreliable."]}, "run_times": {"relaxation_and_ground_state": ["The learned potential PET-OMat, first guess at the structure, which DFT may not use (18 atoms): 11 s on 4 vCPUs (AMD EPYC).", "r²SCAN+rVV10 single point (18 atoms, 20 k-points, spin-polarised): 8.5 min on 4 vCPUs (Intel Xeon).", "r²SCAN+rVV10 single point, 15 runs: from 47 s (18 atoms, 80 k-points, light settings) to 38 min (36 atoms, 96 k-points, spin-polarised) on 16 vCPUs (Intel Xeon), summing to 3.5 h.", "r²SCAN+rVV10 relaxation, 5 runs (spin-polarised): from 11 min (18 atoms, 81 k-points, 7 steps) to 86 min (36 atoms, 96 k-points, 6 steps) on 16 vCPUs (Intel Xeon), summing to 3.9 h.", "r²SCAN+rVV10 relaxation, 2 runs (36 atoms, spin-polarised): 34 min (54 k-points, 6 steps) and 94 min (81 k-points, 7 steps) on 32 vCPUs (Intel Xeon).", "r²SCAN+rVV10 relaxation, with its SCF unconverged, 2 runs (36 atoms, spin-polarised): 18 min (54 k-points) and 23 min (81 k-points) on 16 vCPUs (Intel Xeon).", "r²SCAN+rVV10 single point with band energies (18 atoms, 192 k-points, bands at 157 k-points, spin-polarised): 34 min on 16 vCPUs (Intel Xeon).", "r²SCAN+rVV10 single point with density of states (18 atoms, 60 k-points, 480-point k-mesh for the density of states, spin-polarised): 12 min on 16 vCPUs (Intel Xeon).", "r²SCAN+rVV10+SOC single point with density of states (18 atoms, 60 k-points, 480-point k-mesh for the density of states): 42 min on 16 vCPUs (Intel Xeon).", "Together these used 220 vCPU-hours."]}}